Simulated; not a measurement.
{"formula": "VSb", "space_group": "Pmma", "property": "plasma frequency and Fermi velocity", "method": {"name": "r²SCAN+rVV10", "program": "The DFT code and BoltzTraP2 26.3.1", "known_error": "In our tests on 28 metals, its plasma frequencies missed the measured ones by 13% in the median and were mostly too high, most of all in the magnets Fe and FeSn, at 1.7 and 2.6 times the measured."}, "notes": ["BoltzTraP2 interpolated the bands from 1449 irreducible k-points. The sums over the Fermi surface are at 300 K, without spin–orbit coupling. The plasma frequency is Drude's, unscreened. All electrons are taken to have one mean free path λ, which isn't calculated. Correlations that make electrons heavier are left out.", "These are the figures of the magnetic order that is given, and can change much with that order."], "caution": "The crystal's structure or ground state is in some doubt; see the notes after the results.", "values": {"plasma_frequency_eV": 3.08, "rms_fermi_velocity_1e5_m_per_s": 3.35, "resistivity_times_mean_free_path_1e-16_ohm_m2": 19.0, "lowest_plasma_frequency_eV": 2.33, "highest_plasma_frequency_eV": 3.59, "resistivity_times_mean_free_path_along_best_axis_1e-16_ohm_m2": 15.6, "resistivity_times_mean_free_path_along_worst_axis_1e-16_ohm_m2": 29.0, "spin_polarisation_of_current_percent": 6}, "structure": {"cell": {"a": 5.198, "b": 4.278, "c": 7.237}, "sites": [["V", "2a", 0, 0, 0], ["V", "2f", 0.25, 0.5, 0.1311], ["Sb", "2e", 0.25, 0, 0.3588], ["Sb", "2f", 0.25, 0.5, 0.7687]], "relaxed_in": "r²SCAN+rVV10", "starting_structure": "a calculated one from the Open Quantum Materials Database"}, "ground_state": {"method": "r²SCAN+rVV10", "program": "dft", "energy_above_hull_meV_per_atom": 192, "magnetic_order": "ferrimagnetic", "kind_of_order_is_decided_in_this_method": false}, "notes_on_the_results": {"notes": ["The plasma frequency is 3.59 eV along a, 3.17 along b and 2.33 along c, with a root mean square of 3.08.", "The resistivity times λ is 15.6 × 10⁻¹⁶ Ω m² along a, 17.0 along b and 29.0 along c, with a harmonic mean of 19.0.", "The mean plasma frequency is 2.24 eV for the majority spin and 2.10 eV for the minority spin, which add in squares. In these sums the two spins have 0.40 and 0.25 states per eV and atom, with root-mean-square velocities of 3.11 and 3.70 × 10⁵ m/s. With one relaxation time, the current's spin polarisation is 6%, in favour of the majority spin.", "The remaining notes are on the crystal's structure and ground state.", "The crystal lies 192 meV per atom above another structure of this formula, one from the Materials Project in space group Cmcm.", "DFT often gives a metal weak moments that the real one lacks, so this one's may not be real."]}, "run_times": {"this_property": ["r²SCAN+rVV10 single point with band energies, 8 runs (8 atoms, 576 k-points, spin-polarised): from 18 s (bands at 234 k-points) to 62 s (bands at 724 k-points) on 16 vCPUs, summing to 5.0 min.", "BoltzTraP2, band interpolation and Boltzmann transport, 4 runs (8 atoms, 13 bands): from 5 s (96 irreducible k-points) to 15 s (1,449 irreducible k-points) on 4 vCPUs (Intel Xeon), summing to 32 s.", "Together these used 83 vCPU-minutes."]}}